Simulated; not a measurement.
{"formula": "Y3Ni4Ge4", "space_group": "Immm", "property": "plasma frequency and Fermi velocity", "method": {"name": "r²SCAN", "program": "The DFT code and BoltzTraP2 26.3.1", "known_error": "In our tests on 28 metals, its plasma frequencies missed the measured ones by 13% in the median and were mostly too high, most of all in the magnets Fe and FeSn, at 1.7 and 2.6 times the measured."}, "notes": ["BoltzTraP2 interpolated the bands from 454 irreducible k-points. The sums over the Fermi surface are at 300 K, without spin–orbit coupling. The plasma frequency is Drude's, unscreened. All electrons are taken to have one mean free path λ, which isn't calculated. Correlations that make electrons heavier are left out."], "structure": {"cell": {"a": 4.069, "b": 6.687, "c": 13.469}, "sites": [["Y", "2a", 0, 0, 0], ["Y", "4j", 0.5, 0, 0.3705], ["Ni", "8l", 0, 0.3051, 0.3215], ["Ge", "4h", 0, 0.1932, 0.5], ["Ge", "4i", 0, 0, 0.2176]], "relaxed_in": "r²SCAN", "starting_structure": "a calculated one from the Alexandria database"}, "values": {"plasma_frequency_eV": 2.61, "rms_fermi_velocity_1e5_m_per_s": 2.93, "resistivity_times_mean_free_path_1e-16_ohm_m2": 23.1, "lowest_plasma_frequency_eV": 2.31, "highest_plasma_frequency_eV": 3.02, "resistivity_times_mean_free_path_along_best_axis_1e-16_ohm_m2": 18.2, "resistivity_times_mean_free_path_along_worst_axis_1e-16_ohm_m2": 29.0}, "ground_state": {"method": "r²SCAN", "program": "dft", "energy_above_hull_meV_per_atom": 26, "magnetic_order": "none"}, "notes_on_the_results": {"notes": ["The plasma frequency is 3.02 eV along a, 2.46 along b and 2.31 along c, with a root mean square of 2.61. On their own k-mesh, these sums have 0.51 states per eV and atom at the Fermi level.", "The resistivity times λ is 18.2 × 10⁻¹⁶ Ω m² along a, 24.8 along b and 29.0 along c, with a harmonic mean of 23.1.", "The remaining notes are on the crystal's structure and ground state.", "Another structure of this formula, one built by analogy with a form of Pr₃Ni₄Ge₄, in space group Immm too but with its atoms arranged differently, lies 19 meV per atom below the crystal."]}, "run_times": {"this_property": ["r²SCAN single point with band energies, 5 runs (11 atoms, 240 k-points): from 11 s (bands at 77 k-points) to 20 s (bands at 320 k-points) on 16 vCPUs, summing to 78 s.", "BoltzTraP2, band interpolation and Boltzmann transport, 3 runs (11 atoms, 6 bands): from 3 s (77 irreducible k-points) to 5 s (454 irreducible k-points) on 4 vCPUs (Intel Xeon), summing to 12 s.", "Together these used 22 vCPU-minutes."]}}